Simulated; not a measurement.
{"formula": "SrCu4Zn9", "space_group": "I4/mcm", "property": "optical response and colour of a metal", "method": {"name": "r²SCAN", "program": "dft", "known_error": "In our tests on 21 metals, its reflectance near 633 nm missed the measured one by 4 percentage points in the median, but by 19 to 28 in copper, TiN and AuAl₂, and in an earlier test by 38 in VN."}, "notes": ["The spectrum is that of independent particles, without local fields or spin–orbit coupling. The free electrons' damping isn't calculated, but taken as 0.1 eV. The transitions between bands are smeared by 0.1 eV, and their lifetimes, which would smooth peaks and dips, are left out.", "A reflectance is a flat surface's at normal incidence, and the colour is that of its mirror reflection in daylight. They and ε are means over polarisations. The film is free-standing and has that mean ε, and the sunlight is AM1.5G. The sphere is far smaller than the wavelength, and a value for a range is a mean over photon energy. The dip is the lowest clear local minimum from 390 to 750 nm, and its place is only rough.", "r²SCAN puts the filled d bands of Cu too high, so any transitions from them begin too low, in a true metal by some tenths of an eV.", "The lowest plasmon is taken as the first energy at which ε₁ rises through zero with an ε₂ under 2, or under 5 if that zero is sharp. The strongest peak of energy loss can lie far higher. Over 8 eV ε₁ often grazes zero, so the plasmon can be many eV wide, and another zero could have counted. Its energy hasn't been tested against measurement."], "values": {"unscreened_plasma_energy_of_free_electrons_eV": 4.56, "least_unscreened_plasma_energy_over_polarisations_eV": 4.5, "polarisation_of_plasmon_and_onset": "none, as they are those of the mean ε", "lowest_plasmon_eV": 11.73, "interband_onset_eV": null, "reflectance_percent": {"450 nm": 63, "550 nm": 61, "633 nm": 65, "650 nm": 67}, "permittivity_at_633_nm": {"ε1": -10, "ε2": 16}, "dip_in_reflectance": {"wavelength_nm": 390, "reflectance_percent": 55}, "interband_ε2": {"0.5 eV": 152, "0.75 eV": 87, "1 eV": 42, "1.25 eV": 25, "1.5 eV": 20, "2 eV": 16, "3 eV": 11, "5 eV": 4.4}, "plasmonic_quality_−ε1/ε2_at_633_nm": 0.63, "colour_CIELAB": {"L*": 83, "a*": 1, "b*": 0, "C*": 1}, "sunlight_absorbed_by_an_opaque_piece_percent": 28, "daylight_through_a_10_nm_film_percent": 24, "width_of_hyperbolic_range_eV": 0.0, "absorption_of_a_small_sphere_in_water_um2_per_um3": {"400 to 700 nm": 17, "700 to 1350 nm": 3.6}, "mean_interband_ε2_from_800_to_2500_nm": 57}, "structure": {"cell": {"a": 8.449, "c": 11.818}, "sites": [["Sr", "4a", 0, 0, 0.25], ["Cu", "16l", 0.1762, 0.6762, 0.1118], ["Zn", "4d", 0, 0.5, 0], ["Zn", "16k", 0.0647, 0.2012, 0], ["Zn", "16l", 0.1248, 0.6248, 0.3153]], "relaxed_in": "r²SCAN", "starting_structure": "a guess, made by putting other elements into another crystal's structure, and relaxing or resizing it with learned potentials"}, "ground_state": {"method": "r²SCAN", "program": "dft", "energy_above_hull_meV_per_atom": 0, "magnetic_order": "none"}, "notes_on_the_results": {"notes": ["The free electrons' plasma energy is 4.56 eV (4.6 across c and 4.5 along c). With the transitions between bands, the lowest plasmon lies at 11.73 eV, where the mean ε₁ rises through zero and ε₂, with the free electrons' part, is 1.0.", "The mean ε₂ of the transitions between bands is already over 1 at 0.3 eV, the lowest energy that is looked at, so no onset is given. A clear window, in which it stays under 1 just above the plasmon, is looked for only where the plasmon lies under 5 eV.", "The absorption of a small sphere of it in water has no strong, clear peak between 0.5 and 5 eV, but rises to 120 μm² per μm³ by 5 eV. The sphere's plasmon needs ε₁ near −3.5 and a small ε₂."]}, "run_times": {"this_property": ["r²SCAN single point with independent-particle optics (28 atoms, 5×5×5 k-mesh, 334 bands, k·p interpolation between the k-points): 99 s on 16 vCPUs (Intel Xeon)."]}}